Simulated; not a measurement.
{"series": "The 180° wall on (100), in PbTiO₃, a bulk crystal with a and b held at SrTiO₃'s measured lattice constant (doi:10.1007/s002690000103) and c relaxed, as in an epitaxial film, with a defect at (0, 0, 0) of the non-polar parent's cell, in a supercell of 180 sites", "what_changes": "the defect", "about": "These values are gathered from the members' own records, and the series may have further members that aren't given here. A pair of members is compared in the methods that have both. The methods disagree on it if two put it in opposite orders, each by more than any stated margin, and it's otherwise too close to tell if one is within that margin. Signs are counted likewise. A percentage is null where the mean size is within the margin. Agreement between methods doesn't show that they're right.", "quantities": [{"quantity": "the defect's binding energy to the wall, in eV", "methods_and_checks": ["Plane-wave PAW DFT at 0 K in the DFT code. The structures are r²SCAN+rVV10's, and the other methods are single points on those. No measured binding energy was found. In cells of 1.5 to 2.25 times the area, those of 54 cases in wurtzites changed on average by 7% of their mean size (one more took another form), three in PbTiO₃ by 27% and nine in HfO₂ by 23%."], "members": [{"member": "Ba in place of Pb, neutral", "r²SCAN+rVV10": 0.171, "r²SCAN": 0.172, "PBEsol": 0.149, "LDA": 0.155, "HSE06": 0.183}, {"member": "Bi in place of Pb, with a charge of +1", "r²SCAN+rVV10": 0.012, "r²SCAN": 0.013, "PBEsol": 0.009, "LDA": 0.014, "HSE06": 0.02}, {"member": "Ca in place of Pb, neutral", "r²SCAN+rVV10": -0.002, "r²SCAN": -0.002, "PBEsol": -0.002, "LDA": -0.003, "HSE06": -0.003}, {"member": "K in place of Pb, with a charge of −1", "r²SCAN+rVV10": 0.174, "r²SCAN": 0.176, "PBEsol": 0.156, "LDA": 0.168, "HSE06": 0.191}, {"member": "Na in place of Pb, with a charge of −1", "r²SCAN+rVV10": 0.106, "r²SCAN": 0.108, "PBEsol": 0.103, "LDA": 0.105, "HSE06": 0.126}, {"member": "Sr in place of Pb, neutral", "r²SCAN+rVV10": 0.124, "r²SCAN": 0.125, "PBEsol": 0.1, "LDA": 0.104, "HSE06": 0.133}, {"member": "a vacancy of Pb, with a charge of −2", "r²SCAN+rVV10": 0.188, "r²SCAN": 0.192, "PBEsol": 0.171, "LDA": 0.194, "HSE06": 0.212}], "agreement": {"margin": 0.02, "all methods": {"on_each_member's_sign": {"agree": 5, "disagree": 0, "too_close_to_tell": 2}, "on_each_pair's_order": {"agree": 16, "disagree": 0, "too_close_to_tell": 5}}, "r²SCAN against r²SCAN+rVV10": {"on_each_member's_sign": {"agree": 5, "disagree": 0, "too_close_to_tell": 2}, "on_each_pair's_order": {"agree": 16, "disagree": 0, "too_close_to_tell": 5}, "mean_difference": 0.00157, "mean_absolute_difference_as_percent_of_the_mean_size": 1.4, "mean_absolute_difference_in_changes_between_members_as_percent_of_their_mean_size": 1.6}, "PBEsol against r²SCAN+rVV10": {"on_each_member's_sign": {"agree": 5, "disagree": 0, "too_close_to_tell": 2}, "on_each_pair's_order": {"agree": 16, "disagree": 0, "too_close_to_tell": 5}, "mean_difference": -0.0124, "mean_absolute_difference_as_percent_of_the_mean_size": 11.2, "mean_absolute_difference_in_changes_between_members_as_percent_of_their_mean_size": 13.0}, "LDA against r²SCAN+rVV10": {"on_each_member's_sign": {"agree": 5, "disagree": 0, "too_close_to_tell": 2}, "on_each_pair's_order": {"agree": 16, "disagree": 0, "too_close_to_tell": 5}, "mean_difference": -0.00514, "mean_absolute_difference_as_percent_of_the_mean_size": 6.7, "mean_absolute_difference_in_changes_between_members_as_percent_of_their_mean_size": 12.4}, "HSE06 against r²SCAN+rVV10": {"on_each_member's_sign": {"agree": 5, "disagree": 0, "too_close_to_tell": 2}, "on_each_pair's_order": {"agree": 16, "disagree": 0, "too_close_to_tell": 5}, "mean_difference": 0.0127, "mean_absolute_difference_as_percent_of_the_mean_size": 11.7, "mean_absolute_difference_in_changes_between_members_as_percent_of_their_mean_size": 11.2}}}, {"quantity": "the barrier of the step through the defect, as the mean of its two directions, less the clean wall's, in eV", "methods_and_checks": ["Plane-wave PAW DFT at 0 K in the DFT code. The structures are r²SCAN+rVV10's, and the other methods are single points on those. These barriers are for a periodic cell, and none has been checked against a measurement. In AlN eight defects' effects on one changed by 100% of their mean size, on average, in a cell of twice the area. The wall was held flat, so that all the rows of atoms in one plane reverse together. A wall that moves row by row meets lower barriers."], "members": [{"member": "Ba in place of Pb, neutral", "r²SCAN+rVV10": -0.006, "r²SCAN": -0.007, "PBEsol": -0.009, "LDA": -0.015, "HSE06": -0.002}, {"member": "Bi in place of Pb, with a charge of +1", "note": "Band 1 didn't converge, so no barrier that rests on it is given.", "r²SCAN+rVV10": 0.015, "r²SCAN": 0.013, "PBEsol": 0.007, "LDA": -0.003, "HSE06": 0.009}, {"member": "Ca in place of Pb, neutral", "r²SCAN+rVV10": 0.014, "r²SCAN": 0.014, "PBEsol": 0.018, "LDA": 0.011, "HSE06": 0.009}, {"member": "K in place of Pb, with a charge of −1", "r²SCAN+rVV10": -0.006, "r²SCAN": -0.007, "PBEsol": -0.008, "LDA": -0.017, "HSE06": -0.008}, {"member": "Na in place of Pb, with a charge of −1", "r²SCAN+rVV10": -0.003, "r²SCAN": -0.005, "PBEsol": -0.004, "LDA": -0.016, "HSE06": -0.012}, {"member": "Sr in place of Pb, neutral", "r²SCAN+rVV10": -0.008, "r²SCAN": -0.009, "PBEsol": -0.008, "LDA": -0.013, "HSE06": -0.008}, {"member": "a vacancy of Pb, with a charge of −2", "r²SCAN+rVV10": -0.02, "r²SCAN": -0.023, "PBEsol": -0.023, "LDA": -0.034, "HSE06": -0.031}], "agreement": {"margin": 0.02, "all methods": {"on_each_member's_sign": {"agree": 0, "disagree": 0, "too_close_to_tell": 7}, "on_each_pair's_order": {"agree": 2, "disagree": 0, "too_close_to_tell": 19}}, "r²SCAN against r²SCAN+rVV10": {"on_each_member's_sign": {"agree": 0, "disagree": 0, "too_close_to_tell": 7}, "on_each_pair's_order": {"agree": 4, "disagree": 0, "too_close_to_tell": 17}, "mean_difference": -0.00143, "mean_absolute_difference_as_percent_of_the_mean_size": null, "mean_absolute_difference_in_changes_between_members_as_percent_of_their_mean_size": null}, "PBEsol against r²SCAN+rVV10": {"on_each_member's_sign": {"agree": 0, "disagree": 0, "too_close_to_tell": 7}, "on_each_pair's_order": {"agree": 3, "disagree": 0, "too_close_to_tell": 18}, "mean_difference": -0.00186, "mean_absolute_difference_as_percent_of_the_mean_size": null, "mean_absolute_difference_in_changes_between_members_as_percent_of_their_mean_size": null}, "LDA against r²SCAN+rVV10": {"on_each_member's_sign": {"agree": 0, "disagree": 0, "too_close_to_tell": 7}, "on_each_pair's_order": {"agree": 3, "disagree": 0, "too_close_to_tell": 18}, "mean_difference": -0.0104, "mean_absolute_difference_as_percent_of_the_mean_size": null, "mean_absolute_difference_in_changes_between_members_as_percent_of_their_mean_size": null}, "HSE06 against r²SCAN+rVV10": {"on_each_member's_sign": {"agree": 0, "disagree": 0, "too_close_to_tell": 7}, "on_each_pair's_order": {"agree": 2, "disagree": 0, "too_close_to_tell": 19}, "mean_difference": -0.00414, "mean_absolute_difference_as_percent_of_the_mean_size": null, "mean_absolute_difference_in_changes_between_members_as_percent_of_their_mean_size": null}}}, {"quantity": "the highest climb to pass the defect, in the harder direction, less the clean wall's barrier, in eV", "methods_and_checks": ["Plane-wave PAW DFT at 0 K in the DFT code. The structures are r²SCAN+rVV10's, and the other methods are single points on those. These barriers are for a periodic cell, and none has been checked against a measurement. In AlN eight defects' effects on one changed by 100% of their mean size, on average, in a cell of twice the area. The wall was held flat, so that all the rows of atoms in one plane reverse together. A wall that moves row by row meets lower barriers."], "members": [{"member": "Ba in place of Pb, neutral", "r²SCAN+rVV10": 0.172, "r²SCAN": 0.173, "PBEsol": 0.15, "LDA": 0.158, "HSE06": 0.185}, {"member": "Ca in place of Pb, neutral", "r²SCAN+rVV10": 0.034, "r²SCAN": 0.034, "PBEsol": 0.047, "LDA": 0.048, "HSE06": 0.026}, {"member": "K in place of Pb, with a charge of −1", "r²SCAN+rVV10": 0.175, "r²SCAN": 0.177, "PBEsol": 0.156, "LDA": 0.169, "HSE06": 0.192}, {"member": "Na in place of Pb, with a charge of −1", "r²SCAN+rVV10": 0.106, "r²SCAN": 0.108, "PBEsol": 0.104, "LDA": 0.106, "HSE06": 0.127}, {"member": "Sr in place of Pb, neutral", "r²SCAN+rVV10": 0.129, "r²SCAN": 0.13, "PBEsol": 0.106, "LDA": 0.111, "HSE06": 0.138}, {"member": "a vacancy of Pb, with a charge of −2", "r²SCAN+rVV10": 0.189, "r²SCAN": 0.192, "PBEsol": 0.172, "LDA": 0.194, "HSE06": 0.213}], "agreement": {"margin": 0.02, "all methods": {"on_each_member's_sign": {"agree": 6, "disagree": 0}, "on_each_pair's_order": {"agree": 11, "disagree": 0, "too_close_to_tell": 4}}, "r²SCAN against r²SCAN+rVV10": {"on_each_member's_sign": {"agree": 6, "disagree": 0}, "on_each_pair's_order": {"agree": 12, "disagree": 0, "too_close_to_tell": 3}, "mean_difference": 0.0015, "mean_absolute_difference_as_percent_of_the_mean_size": 1.1, "mean_absolute_difference_in_changes_between_members_as_percent_of_their_mean_size": 1.9}, "PBEsol against r²SCAN+rVV10": {"on_each_member's_sign": {"agree": 6, "disagree": 0}, "on_each_pair's_order": {"agree": 11, "disagree": 0, "too_close_to_tell": 4}, "mean_difference": -0.0117, "mean_absolute_difference_as_percent_of_the_mean_size": 11.9, "mean_absolute_difference_in_changes_between_members_as_percent_of_their_mean_size": 23.6}, "LDA against r²SCAN+rVV10": {"on_each_member's_sign": {"agree": 6, "disagree": 0}, "on_each_pair's_order": {"agree": 11, "disagree": 0, "too_close_to_tell": 4}, "mean_difference": -0.00317, "mean_absolute_difference_as_percent_of_the_mean_size": 7.1, "mean_absolute_difference_in_changes_between_members_as_percent_of_their_mean_size": 21.8}, "HSE06 against r²SCAN+rVV10": {"on_each_member's_sign": {"agree": 6, "disagree": 0}, "on_each_pair's_order": {"agree": 11, "disagree": 0, "too_close_to_tell": 4}, "mean_difference": 0.0127, "mean_absolute_difference_as_percent_of_the_mean_size": 11.4, "mean_absolute_difference_in_changes_between_members_as_percent_of_their_mean_size": 19.5}}}]}